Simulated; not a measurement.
{"formula": "TiIr", "space_group": "P4/mmm", "property": "vacancy", "of": {"defect": "Ir vacancy", "charge": 0}, "method": {"name": "r²SCAN supercell, relaxed in a fixed cell", "program": "dft", "known_error": "In 25 pure metals the vacancy's energy was 0.3 eV from the measured one on average and up to 1.1 eV off; no alloy or metallic compound was checked, and of magnetic compounds only two oxides, whose O vacancies were 0.3 and 0.9 eV too high."}, "notes": ["The values leave out spin–orbit coupling.", "The remaining notes are on the crystal's structure and ground state.", "A real form can lie above another if it is made at high pressure or temperature. DFT can also misrank two forms, as r²SCAN puts rutile above anatase, and hcp Co above bcc."], "values": {"formation_energy_with_its_atom_put_in_its_element_eV": null, "element_as": null, "change_of_net_moment_muB": null}, "structure": {"cell": {"a": 2.925, "c": 3.475}, "sites": [["Ti", "1a", 0, 0, 0], ["Ir", "1d", 0.5, 0.5, 0.5]], "relaxed_in": "r²SCAN", "starting_structure": "a measured one from the Crystallography Open Database"}, "ground_state": {"method": "r²SCAN", "program": "dft", "energy_above_hull_meV_per_atom": 24, "magnetic_order": "none"}, "notes_on_the_results": {"notes": ["Its energy isn't settled. The crystal itself has a lower form, into which the defect lets it relax. With the atom put back, the supercell of 48 atoms relaxes to 8 meV per atom under the crystal, or 0.37 eV in all. There Ir has moved furthest, by 0.20 Å, and to within 0.1 Å the space group is P-1. In a metal, so small a gain may come from the sampling of k-points. In a supercell of 48 atoms that repeats every 9.3 Å, the calculation gave 2.16 eV for the vacancy, against fcc Ir (space group Fm-3m). The vacancy is set against the supercell relaxed without it, which lies 0.37 eV under the undistorted crystal. The cell's net moment changed by 4.11 μB. A lone vacancy's energy in this crystal may be very different, so nothing here counts as a value. A learned potential (PET-OMat) gave DFT its first guess.", "The remaining notes are on the crystal's structure and ground state.", "The crystal lies 24 meV per atom above another structure of this formula, one from OQMD in space group Cmmm."]}, "run_times": {"this_property": ["The learned potential PET-OMat, relaxations of a supercell with a vacancy (47 atoms, 1 defect position): 16 s on 16 vCPUs (Intel Xeon).", "r²SCAN relaxation in a fixed cell, 3 runs (3×3×3 k-mesh): from 61 s (47 atoms, 6 steps) to 2.6 min (47 atoms, spin-polarised, 6 steps) on 16 vCPUs (AMD EPYC), summing to 4.7 min.", "r²SCAN single point, 7 runs: from 63 s (47 atoms, 3×3×3 k-mesh, spin-polarised) to 7.2 min (47 atoms, 210 k-points, spin-polarised) on 16 vCPUs (AMD EPYC), summing to 17 min.", "r²SCAN single point, 2 runs (2 atoms): 9 s (648 k-points) and 43 s (5,040 k-points) on 4 vCPUs (AMD EPYC).", "Together these used 6.0 vCPU-hours.", "Its runs, timed or not, include those on the perfect crystal, but not any shared ones behind its element's energy."]}}